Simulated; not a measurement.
{"formula": "C5H6N2O2", "space_group": "Ibam", "property": "Bader charges", "method": {"name": "r²SCAN+rVV10, with Bader's analysis of the density", "program": "our DFT code", "known_error": "In our tests on over 100 crystals, our DFT code's and VASP's mean charges of an element differed by 0.01 e in the median, and by about 0.3 e at most, in perchlorates, where our DFT code's match a calculation with all the electrons."}, "notes": ["Sites are numbered by element in the order of the structure's list, and are given only where an element's atoms differ by 0.05 e or more.", "A Bader charge is not an oxidation state: in a salt it's usually smaller, and in an alloy it also counts how the atoms share the space.", "Our own script averages the atoms' charges, and gives any maximum of the density on a bond between two like atoms of a non-metal or metalloid to those atoms.", "The remaining notes are on the crystal's structure and ground state.", "In a crystal of molecules, the gap in r²SCAN+rVV10 was typically 35 to 45% narrower than by G₀W₀ in our tests."], "values": {"mean_charges_e": {"C": 0.84, "H": 0.16, "O": -1.25, "N": -1.33}, "charges_of_unlike_sites_e": {"C1": 1.98, "C2": 0.32, "C3": 1.42, "C4": 0.42, "C5": 0.03, "H1": 0.53, "H2": 0.11, "H3": 0.09, "H4": 0.16, "H5": 0.04}, "mean_basin_volumes_Å3": {"C": 7.8, "H": 5.4, "O": 16.7, "N": 12.0}}, "structure": {"cell": {"a": 13.096, "b": 13.076, "c": 6}, "sites": [["C", "8j", 0.0378, 0.2319, 0], ["C", "8j", 0.1212, 0.397, 0], ["C", "8j", 0.1384, 0.0729, 0], ["C", "8j", 0.2201, 0.2378, 0], ["C", "8j", 0.2286, 0.1345, 0], ["H", "8j", 0.0202, 0.9129, 0], ["H", "8j", 0.1985, 0.4276, 0], ["H", "8j", 0.1967, 0.5998, 0], ["H", "8j", 0.2133, 0.7869, 0], ["H", "16k", 0.0798, 0.4219, 0.1481], ["O", "8j", 0.0455, 0.7253, 0], ["O", "8j", 0.1359, 0.978, 0], ["N", "8j", 0.048, 0.1277, 0], ["N", "8j", 0.1283, 0.2861, 0]], "relaxed_in": "r²SCAN+rVV10", "starting_structure": "a measured one from the Crystallography Open Database"}, "ground_state": {"method": "r²SCAN+rVV10", "program": "our DFT code", "energy_above_hull_meV_per_atom": 155, "magnetic_order": "none"}, "notes_on_the_results": {"notes": ["The remaining notes are on the crystal's structure and ground state.", "Its volume ends 5% smaller than in the measured structure from which it began. The calculation leaves out thermal and zero-point expansion."]}, "run_times": {"this_property": ["Our DFT code, r²SCAN+rVV10 single point with Bader charges (60 atoms, 81 k-points): 31 s on 16 vCPUs (Intel Xeon)."]}}